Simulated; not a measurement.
{"formula": "Ba2PmSbO6", "space_group": "Fm-3m", "property": "Bader charges", "method": {"name": "r²SCAN, with Bader's analysis of the density", "program": "our DFT code", "known_error": "In our tests on ten compounds of lanthanides with 4f in the core, our DFT code's charge on the lanthanide was 0.03 to 0.08 e higher than VASP's, and no other element's differed by more."}, "notes": ["A Bader charge is not an oxidation state: in a salt it's usually smaller, and in an alloy it also counts how the atoms share the space.", "Our own script averages the atoms' charges, and gives any maximum of the density on a bond between two like atoms of a non-metal or metalloid to those atoms.", "The values leave out spin–orbit coupling.", "The remaining notes are on the crystal's structure and ground state.", "Pm is calculated as trivalent, with its 4f electrons held in the core, so their moment and levels are left out. Its PAW file is pslibrary's, regenerated with an added f projector that was set by agreement with VASP.", "The gap in r²SCAN is usually too narrow, but the 4f levels that are left out, above all Pr's and Tb's, can really lie inside a wide gap, and make the real one narrower still.", "The ground state's values with spin–orbit coupling are our DFT code's without it, plus the changes that VASP finds in r²SCAN, since our DFT code can't add it with our PAW files that hold 4f electrons in the core."], "structure": {"cell": {"a": 8.567}, "sites": [["Ba", "8c", 0.25, 0.25, 0.25], ["Pm", "4a", 0, 0, 0], ["Sb", "4b", 0.5, 0.5, 0.5], ["O", "24e", 0.2678, 0, 0]], "relaxed_in": "r²SCAN", "starting_structure": "a calculated one from the Alexandria database"}, "values": {"mean_charges_e": {"Ba": 1.59, "Pm": 2.17, "Sb": 3.05, "O": -1.4}, "mean_basin_volumes_Å3": {"Ba": 23.7, "Pm": 14.9, "Sb": 8.7, "O": 14.4}}, "ground_state": {"method": "r²SCAN", "program": "our DFT code", "energy_above_hull_meV_per_atom": 0, "magnetic_order_without_4f_moments": "none"}, "run_times": {"this_property": ["Our DFT code, r²SCAN single point with Bader charges (10 atoms, 6×6×6 k-mesh): 12 s on 4 vCPUs (Intel Xeon)."]}}